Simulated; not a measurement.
{"formula": "InGa7Sb8", "space_group": "F-43m", "property": "lattice thermal conductivity", "of": {"temperature_K": 600}, "method": {"name": "the phonons' Boltzmann equation with three-phonon, four-phonon and isotope scattering, and wave-like tunnelling between branches, on forces from r²SCAN+rVV10", "program": "The DFT code, phono3py 4.13 and FourPhonon 1.3, with our own scripts for the force constants", "known_error": "In our test of r²SCAN near 300 K on 44 crystals that are bonded in three dimensions, it lay typically 13% above single crystals' measured values and 50% above polycrystals', and one in ten was off by a factor of 2."}, "notes": ["The conductivity is the ordered model's. Scattering by disorder is left out, so the disordered alloy's may be several times lower, above all where it mixes unlike masses.", "The conductivity is a mean over directions, for the perfect lattice as it is at 0 K, whether or not that survives to this temperature.", "The force constants were fitted to the forces in 54 randomly displaced supercells, without the long-range forces of Born charges, for which the crystal's gap in r²SCAN+rVV10 is too narrow.", "The strongest bonds set the cubic forces' share, which says little of a loosely held atom.", "The carriers' medians are weighted by the heat that each mode carries, and that of the free path needn't be the product of the other two. These medians follow whichever modes still carry the heat, so more scattering can raise them.", "Branches are counted from the lowest at each wavevector.", "The phonons' mesh has 343 wavevectors, and a listed mode's share of the heat is that of all its equivalent wavevectors together. The modes nearest Γ also stand for the longer waves that the mesh misses, so their shares, and those of the lowest frequencies, depend on the mesh. The four-phonon rates are sampled at random, so the lifetime and share of a mode that is scattered mostly that way can be far off.", "Tunnelling between branches is in the conductivity, and is left out of the shares of the heat and of the medians. Tunnelling isn't calculated again for any figure in grains, with one isotope or without four-phonon scattering.", "The grains' walls are taken to scatter every phonon.", "This cell is nearly made up of copies of a smaller one, whose branches it folds together, so tunnelling's share isn't settled. In our test, on structures that a learned potential relaxed and with its forces, practically pure MgO, Si and AlN in cells of 16 to 64 atoms got 11 to 25% less conductivity than in their own cells, and up to 22% of it counted as tunnelling, against under 1%.", "Wavevectors q are in the reciprocal axes of the conventional cell.", "The values leave out spin–orbit coupling.", "The remaining notes are on the crystal's structure and ground state.", "With spin–orbit coupling a gap in r²SCAN+rVV10 is usually too narrow, so it needn't be nearer the real one than the gap without."], "caution": "The crystal's structure or ground state is in some doubt; see the notes after the results.", "values": {"conductivity_W_per_m_K": 8.9, "isotopically_pure_conductivity_W_per_m_K": 9.0, "conductivity_in_100_nm_grains_W_per_m_K": 4.2, "lattice_thermal_diffusivity_mm2_per_s": 6.4, "isochoric_heat_capacity_MJ_per_m3_K": 1.4, "heat_carriers": {"median_free_path_nm": 130, "median_speed_km_per_s": 2.2, "median_lifetime_ps": 73, "percent_of_heat_capacity_that_carries_half_the_heat": 1.0}, "frequency_below_which_heat_is_carried_cm-1": {"50%": 34, "90%": 86}, "percent_of_heat_by_frequency_cm-1": {"0 to 20": 15, "20 to 40": 43, "40 to 60": 22, "60 to 80": 10, "80 to 100": 4, "100 to 120": 4, "over 120": 3}, "percent_of_heat_by_branch": {"1": 21, "2": 20, "3": 23, "4": 5, "5": 1, "6": 2, "7 to 48": 28}, "modes_that_carry_the_most_heat": [{"branch": 3, "at": "q = (1/7, 1/7, 1/7)", "equivalent_wavevectors": 8, "frequency_cm-1": 29, "speed_km_per_s": 4.3, "lifetime_ps": 150, "percent_of_heat": 11.9}, {"branch": 3, "at": "q = (2/7, 0, 0)", "equivalent_wavevectors": 6, "frequency_cm-1": 30, "speed_km_per_s": 3.9, "lifetime_ps": 200, "percent_of_heat": 8.9}, {"branch": 2, "at": "q = (1/7, 1/7, 1/7)", "equivalent_wavevectors": 8, "frequency_cm-1": 14, "speed_km_per_s": 2.0, "lifetime_ps": 260, "percent_of_heat": 4.4}, {"branch": 1, "at": "q = (1/7, 1/7, 1/7)", "equivalent_wavevectors": 8, "frequency_cm-1": 14, "speed_km_per_s": 2.0, "lifetime_ps": 260, "percent_of_heat": 4.4}, {"branch": 1, "at": "q = (3/7, 1/7, 1/7)", "equivalent_wavevectors": 24, "frequency_cm-1": 29, "speed_km_per_s": 2.3, "lifetime_ps": 83, "percent_of_heat": 4.0}, {"branch": 8, "at": "q = (3/7, 1/7, 1/7)", "equivalent_wavevectors": 24, "frequency_cm-1": 52, "speed_km_per_s": 3.5, "lifetime_ps": 27, "percent_of_heat": 3.0}, {"branch": 1, "at": "q = (2/7, 0, 0)", "equivalent_wavevectors": 6, "frequency_cm-1": 20, "speed_km_per_s": 2.4, "lifetime_ps": 160, "percent_of_heat": 2.8}, {"branch": 2, "at": "q = (2/7, 0, 0)", "equivalent_wavevectors": 6, "frequency_cm-1": 20, "speed_km_per_s": 2.4, "lifetime_ps": 160, "percent_of_heat": 2.8}], "heat_capacity_weighted_anharmonic_linewidth_percent_of_frequency": 1.4, "cubic_forces_at_classical_thermal_displacements_percent_of_harmonic": 25, "four_phonon_percent_of_heat_carrying_phonons_scattering": 28, "tunnelling_percent_of_conductivity": null}, "structure": {"cell": {"a": 12.317}, "sites": [["In", "4a", 0, 0, 0], ["Ga", "4b", 0.5, 0.5, 0.5], ["Ga", "24g", 0.0002, 0.25, 0.25], ["Sb", "16e", 0.375, 0.375, 0.375], ["Sb", "16e", 0.8707, 0.8707, 0.8707]], "relaxed_in": "r²SCAN+rVV10", "starting_structure": "an ordered model of a disordered alloy, made by putting other elements into a structure from the Materials Project or the Crystallography Open Database and relaxing it with the learned potential PET-OMat"}, "ground_state": {"method": "r²SCAN+rVV10", "program": "dft", "energy_above_hull_meV_per_atom": 10, "magnetic_order": "none"}, "notes_on_the_results": {"notes": ["The conductivity would be 43% higher without four-phonon scattering, and unchanged in the relaxation-time approximation.", "Our own correction for the longest sound waves, which phono3py's mesh samples poorly, gives 16% of the conductivity.", "A separate calculation of its harmonic spectrum, by frozen waves, found no imaginary mode at its own wavevectors.", "The remaining notes are on the crystal's structure and ground state.", "In r²SCAN+rVV10, a gap as narrow as this crystal's is often half the real one, or less."]}, "run_times": {"this_property": ["Drawing of randomly displaced supercells: 1 s on 4 vCPUs (AMD EPYC).", "r²SCAN+rVV10 single point, 58 runs: from 17 s (48 atoms, 12 k-points) to 1.9 min (80 atoms, 12 k-points) on 16 vCPUs, summing to 45 min.", "phono3py and FourPhonon, phonon Boltzmann transport with three-phonon scattering and randomly sampled four-phonon processes, after a fit of force constants to given forces (16 atoms, 343 three-phonon q-points): 44 s on 16 vCPUs (Intel Xeon).", "Together these used 12 vCPU-hours."]}}